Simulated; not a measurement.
{"formula": "SrCa4O5", "space_group": "C2/m", "property": "point defect", "of": {"defect": "Cl on O's site", "site": ["O", "2c", 0, 0, 0.5]}, "method": {"name": "HSE06 supercell at one k-point, with the atoms held where r²SCAN left them after a search in PBEsol, and corrected for its size", "program": "VASP 6.6.1, with our DFT code for the band gap and the permittivities, and pydefect 0.10.1 for the correction"}, "notes": ["Charges from +1 to −1 were calculated, in a supercell of 80 atoms whose images lie 10.9 Å apart. There, at one mean-value k-point, away from Γ, VASP relaxed twelve defect structures with PBEsol, and then, with r²SCAN, the best at each charge that the defect held. A relaxation stops, often at its first step in the second functional, once it is predicted to gain under 4 meV more in the first or 8 meV in the second, and that gain is counted. One that runs out of steps may have up to 50 meV left. The size correction (after Kumagai and Oba) uses a static permittivity of 15.0 to 16.1 by axis. Of three sites it is on the one that is lowest at a charge of +1, by 0.10 and 0.19 eV in PBEsol. Its other charges were started only there, and on another site its levels may differ.", "Only the nearest neighbours are listed, so longer bonds may be left out.", "The remaining notes are on the crystal's structure and ground state.", "The gap in r²SCAN is typically 20 to 30% too narrow, by our tests."], "caution": "Some of these results are doubtful; see the notes after them.", "values": {"host_band_gap_eV": 5.16, "stable_charges": [1, 0], "further_charges_may_be_stable": true, "transition_levels": [{"charges": "+1/0", "above_valence_band_eV": 5.13, "below_conduction_band_eV": 0.03, "kind": "shallow donor"}]}, "structure": {"cell": {"a": 11.429, "b": 3.44, "c": 8.452, "beta": 119.49}, "sites": [["Sr", "2a", 0, 0, 0], ["Ca", "4i", 0.1979, 0, 0.7962], ["Ca", "4i", 0.399, 0, 0.5952], ["O", "2c", 0, 0, 0.5], ["O", "4i", 0.2039, 0, 0.3082], ["O", "4i", 0.3951, 0, 0.1074]], "relaxed_in": "r²SCAN", "starting_structure": "a calculated one from the Alexandria database"}, "ground_state": {"method": "r²SCAN", "program": "our DFT code", "energy_above_hull_meV_per_atom": 20, "magnetic_order": "none"}, "notes_on_the_results": {"notes": ["VASP then ran HSE06 on two of the defect's structures and on the perfect cell, with the atoms held. Those are the states that were stable in r²SCAN or might become so, and the hybrid hasn't tested any other charge. The valence-band top is the perfect cell's highest level, moved by r²SCAN's step from its k-point to the true top, and the gap of 5.2 eV is HSE06's by our DFT code.", "As the Fermi level rises through the gap, the defect's charge goes from +1 to 0. (+1/0) is shallow: no deeper state of its electron was found, and a hydrogen-like model with a calculated band mass of 0.55 free-electron masses binds it by roughly 0.032 eV. No negative state was found to be stable in the gap.", "Counting from the valence-band top, the study from r²SCAN's energies, in the same gap, has (+1/0) shallow, about 0.032 eV from the conduction-band bottom by a hydrogen-like model.", "At a charge of +1, it has 6 Ca at 2.64 Å, where O had 6 Ca at 2.42 Å.", "In HSE06 some of the charge is in a band at a charge of 0, so that state is left out.", "At a charge of −1 the extra electrons spread widely from each of the search's usual starting structures that settled in PBEsol, whose conduction band lies too low. So four distorted starting structures were relaxed again at a k-point where that band lies 0.59 eV higher. None gave a settled structure with those electrons localised in the gap. A DX centre isn't ruled out.", "These further numbers aren't settled. A state at a charge of 0 isn't counted, since some of the charge is in a band. If it is counted, then by HSE06's own states, at +1 and 0, (+1/0) lies 0.07 eV inside the conduction band. The energy of so spread an electron depends on the cell. At its one k-point, the perfect crystal's lowest empty level lies 0.39 eV above the conduction-band bottom, and the electron gains up to 0.11 eV by exchange with itself.", "A shallow level's depth isn't the hybrid's own, since the model takes its mass and permittivity from the study in r²SCAN. HSE06 often makes so wide a gap too narrow, by a few tenths of an eV or, in the widest, by over 2 eV, so levels may lie further from one edge or both than is given, and one just inside the true gap may be missed."], "on_the_method": {"known_error": "Twenty donors' levels were 0.13 eV from measured ones on average, but the eight deeper than 0.1 eV were 0.3 off and the worst 1.2."}}, "run_times": {"this_property": ["Our DFT code, r²SCAN single point (10 atoms, 81 k-points): 8 s on 4 vCPUs (AMD EPYC).", "Our DFT code, HSE06 single point (10 atoms, 36 k-points): 27 s on 16 vCPUs (AMD EPYC).", "Our DFT code, r²SCAN single point with band energies (10 atoms, 144 k-points, bands at 4 k-points): 10 s on 4 vCPUs (AMD EPYC).", "Our DFT code, r²SCAN DFPT Γ-point phonons, permittivity and Born charges with their ground state (10 atoms, 81 k-points, further k-points of its own for the field's response): 19 s on 16 vCPUs (AMD EPYC).", "pydefect, finite-size charge corrections, 12 runs: 1 to 3 s each on 4 vCPUs, summing to 24 s.", "Its runs, timed or not, include those on the perfect crystal, and the semilocal search for the defect's structures."]}}